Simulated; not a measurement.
{"formula": "La2Pd4GaSi3", "space_group": "P-4m2", "property": "surface energy and work function", "of": {"face": "(1 0 0)", "terminations": ["LaPd2Si2, with LaPd2GaSi at 2.15 Å beneath it as cut", "LaPd2GaSi, with LaPd2Si2 at 2.16 Å beneath it as cut"]}, "method": {"name": "r²SCAN on a slab", "program": "dft", "known_error": "In our r²SCAN tests, work functions were 0.2 eV too low on average and up to 0.7 (37 faces of 16 crystals), and five elements' mean surface energies within 21% of measurement; compounds' are untested."}, "notes": ["The surface stress is rough: in our test on one face of a metal, it went from 0.8 to 1.9 N/m with the mesh and the thickness.", "The cut breaks 13.9 La–Pd (3.27 to 3.32 Å), 11.6 La–Si (3.29 to 3.30 Å), 6.9 Pd–Si (2.49 to 2.52 Å), 4.6 Pd–Pd (3.05 Å), 2.3 La–Ga (3.29 Å) and 2.3 Pd–Ga (2.52 Å) bonds per nm², besides 4.6 Ga–Si (3.05 Å) contacts, for the two new faces together.", "The slab's two sides differ, so its energy and stress are their means, and any pair of numbers is in the order of the terminations.", "The slab is bare and stoichiometric. A learned potential (PET-OMat) chose its cut and starting positions, from which r²SCAN relaxed it, with its middle held. A reconstruction may have been missed, and no other thickness was tried."], "structure": {"cell": {"a": 4.308, "c": 10.036}, "sites": [["La", "2g", 0, 0.5, 0.2523], ["Pd", "1a", 0, 0, 0], ["Pd", "1b", 0.5, 0.5, 0], ["Pd", "2g", 0, 0.5, 0.6303], ["Ga", "1c", 0.5, 0.5, 0.5], ["Si", "1d", 0, 0, 0.5], ["Si", "2g", 0, 0.5, 0.875]], "relaxed_in": "r²SCAN", "starting_structure": "a calculated one from the Alexandria database", "slab": {"atoms": 30, "thickness_A": 12.9, "surface_cell": {"a": 4.31, "b": 10.04, "gamma": 90.0}}}, "values": {"mean_surface_energy_J_per_m2": 1.29, "work_function_eV": [3.92, 3.96], "mean_tensile_surface_stress_averaged_over_directions_N_per_m": 1.9, "outer_atoms_move_out_from_slab_middle_A": [{"La": -0.01, "Pd": {"least": -0.28, "greatest": 0.05}, "Si": -0.03}, {"La": -0.09, "Pd": {"least": -0.29, "greatest": -0.04}, "Ga": 0.19, "Si": -0.05}]}, "ground_state": {"method": "r²SCAN", "program": "dft", "energy_above_hull_meV_per_atom": 9, "magnetic_order": "none"}, "run_times": {"this_property": ["The learned potential PET-OMat, first guess at the structure, which DFT may not use (10 atoms): 8 s on 4 vCPUs (AMD EPYC).", "The learned potential PET-OMat, screening and relaxations of candidate slabs, 3 runs (at most 112 atoms): from 28 s (1 face) to 2.9 min (13 faces) on 16 vCPUs, summing to 4.3 min.", "r²SCAN relaxation in a fixed cell, 4 runs (cell with vacuum): from 35 s (20 atoms, 81 k-points, 5 steps) to 2.1 min (40 atoms, 24 k-points, 6 steps) on 16 vCPUs, summing to 4.5 min.", "r²SCAN single point, 8 runs: from 14 s (10 atoms, 1,183 k-points) to 76 s (40 atoms, 81 k-points, cell with vacuum) on 16 vCPUs, summing to 6.5 min.", "Together these used 4.1 vCPU-hours.", "These runs were for 4 cuts of its faces together."]}}